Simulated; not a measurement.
{"formula": "FeNi2Au", "space_group": "I4/mmm", "property": "Mössbauer parameters", "of": {"nucleus": "197Au"}, "method": {"name": "r²SCAN", "program": "dft", "known_error": "Those of linear gold(I) were 11 to 38% too small, and those of square-planar gold(III) up to 1.9 mm/s off, most of all where the measured one is near zero. These runs use the DFT code's usual PAW data, as the ground state did."}, "notes": ["The hyperfine field rests on the calculated magnetic order, leaves out its orbital and dipolar parts, which can be as large, and isn't given as a value. It has hardly been tested at this nucleus, and may be several times off.", "Spin–orbit coupling is left out, which can move the gradients at and beside Au. In our tests it moved some heavy elements' by next to nothing, and Bi's in Bi₂Se₃ by over half.", "The gradients are those of the magnetic state, whose order, uneven filling of the orbitals or slight distortion can give a site a gradient or an asymmetry that the structure's symmetry forbids.", "The line was fitted to shifts from −1.47 to +2.45 mm/s, so one outside that range may be further off.", "The remaining notes are on the crystal's structure and ground state.", "r²SCAN puts the magnetic metals Cr, Fe and Co too low in energy beside many of their compounds, so one that has been made can seem unstable, most of all where that element is among its competing phases.", "r²SCAN can give a metal moments that are too large, or that the real one lacks, and can choose the wrong order."], "structure": {"cell": {"a": 3.766, "c": 7.136}, "sites": [["Fe", "2a", 0, 0, 0], ["Ni", "4d", 0, 0.5, 0.25], ["Au", "2b", 0, 0, 0.5]], "relaxed_in": "r²SCAN", "starting_structure": "a calculated one from the Alexandria database"}, "values": {"sites": {"Au": {"isomer_shift_mm_per_s": null, "quadrupole_splitting_mm_per_s": -0.41, "Vzz_1e21_V_per_m2": -3.82, "asymmetry": 0, "Vzz_axis": "along c", "contact_hyperfine_field_T": null}}}, "ground_state": {"method": "r²SCAN", "program": "dft", "energy_above_hull_meV_per_atom": 94, "magnetic_order": "ferromagnetic"}, "notes_on_the_results": {"notes": ["The parameters are for atoms at rest. Velocities are for the γ ray of 77.3 keV. The splitting has the sign of eQVzz, for the ground level's tabulated quadrupole moment Q of +547 mb (Stone, IAEA, INDC(NDS)-0833, 2021).", "At Au the isomer shift comes out as +3.69 mm/s.", "At Au the calculation gives a contact hyperfine field of −66.5 T, counted as positive along the crystal's net spin moment.", "By Löwdin's projections in the DFT code, Au's d orbitals hold 9.66 electrons, and dxy + dx²−y² − (dxz + dyz)/2 − dz² is −0.02, with z along the axis of Vzz. These counts move charge from anions to cations, so they compare only between sites with like neighbours, and to about 0.03 electron. A positive imbalance makes Vzz more positive, but uneven p orbitals, which aren't counted, often outweigh it.", "The isomer shift is against a source in Pt, from the density at the nucleus by a straight line that is fitted to the measured shifts of 12 sites. It misses those by nearly a fifth of their range, so the shift isn't given as a value."]}, "run_times": {"this_property": ["r²SCAN single point with electric field gradients (4 atoms, 21,296 k-points, spin-polarised): 2.1 min on 16 vCPUs (Intel Xeon).", "r²SCAN single point with electric field gradients on a coarser k-mesh as a check (4 atoms, 7,776 k-points, spin-polarised): 83 s on 4 vCPUs (Intel Xeon).", "r²SCAN single point (4 atoms, 4,500 k-points, spin-polarised): 3.1 min on 4 vCPUs (Intel Xeon).", "Together these used 51 vCPU-minutes."]}}